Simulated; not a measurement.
{"property": "hyperfine couplings of a paramagnetic defect, as ESR and ENDOR would see them", "host": "α-Al₂O₃", "formula": "Al2O3", "defect": "Si on a site of Al next to Si on a site of Al", "symbol": "Si_Al–Si_Al", "charge": -1, "spin_S": "1/2", "method": "Every coupling is calculated by DFT, and not measured, in the plane-wave PAW program VASP 6.6.1 (a patched build), with the tensors as in Szász, Hornos, Marsman and Gali (Phys. Rev. B 88, 075202). Each is under its method's name: the screened hybrid HSE06; DD-PBE0, an unscreened hybrid with a share of 1/ε∞ = 0.322 of exact exchange (with ε∞ from r²SCAN in our DFT code); the meta-GGA r²SCAN; or the GGA PBEsol. With less exact exchange a trapped carrier tends to spread further. The cell has 190 sites, on r²SCAN's lattice from our DFT code, with the Γ point alone, a cutoff of 400 eV and the PAW files Al_GW, O and Si_GW. The starting structure and the spin came from an earlier search over sites, shapes and spins, in r²SCAN and HSE06 in our DFT code. HSE06 relaxed it at that spin, aiming at forces under 0.05 eV/Å. Each method was then made self-consistent at that one structure and spin, from HSE06's orbitals. The contact term includes VASP's perturbative term for the core's polarisation at O, which VASP finds with a GGA's potential in every method. It leaves out the frozen core's polarisation at Al and Si. The calculation is scalar-relativistic, with no spin–orbit coupling, and so has no g shift and no orbital term. It has no vibrations either. Nuclear spins, moments and abundances are from EasySpin's table, after Stone (IAEA INDC(NDS)-0658 and 0650).", "lab_check": "For nuclei other than transition-metal guests' own, the method passed its check against 73 measured couplings of 45 centres: HSE06's median error in a coupling's size was 7%, with 65 within 30%. DD-PBE0's was 7%, r²SCAN's 10% and PBEsol's 19%. HSE06's median error in 16 measured quadrupole couplings' sizes was 8%, and 58 of 71 centres had the point group of their source's model. Signs weren't checked, and many of the measured values were read from abstracts or from others' tables. Another 8 measured centres have no finished calculation.", "known_error": "In tests in HSE06 on a few centres, the largest coupling of the atom with the most spin changed by up to 7% in a cell twice as large (5 centres, in SiC, AlN, Si₃N₄ and HfO₂), by up to 3% with a higher cutoff and finer grids (9 centres), and by under 1% when relaxed further (10). In the first two of those tests, weaker couplings changed by up to 11% and 6%. All of those were at the Γ point. For five more centres in smaller cells of InGaZnO₄, In₂O₃ and ZnO, three of them at a mean-value point, the higher cutoff and finer grids changed none by over 4%. In narrower gaps the spin reaches further, and the errors are larger: for Se⁺ in Si, in PBEsol, 512 sites on a mesh changed the nearest Si's coupling by about 20%, and a weaker one by over a factor of two. Each PAW file was tested on a few small radicals or free ions, against all-electron X2C in PySCF in the same functional, with the coupling's operator by our own code. Each isotope below has VASP's error in a for the worst test with s-like spin, and for the worst with pure p or d spin, whose a comes from polarisation alone, where there was such a test. Those errors are percentages of the all-electron HSE06 value, and a positive one lies on the side away from zero. With p or d spin, much of r²SCAN's and PBEsol's difference from HSE06 in a is this error in the core's treatment, so b and the atoms' spins compare the functionals more fairly. The field gradients weren't tested in that way. Quadrupole couplings of B, Zn, Ga, Ge and In may be somewhat off. Searching 61 defects again, with three times the random moves, found a lower state at 7 of their 183 stable charges (4%).", "definitions": "Couplings are for H = S·A·I, with the state's whole spin S, and include the sign of the isotope's magnetic moment. The isotropic part a is the contact term. The axial part b is half of the dipolar principal value of largest size, so an axial tensor has a + 2b along its axis and a − b across it. At g = 2, 28.0 MHz splits a line by 1 mT. Vzz is the electric field gradient's principal value of largest size, and η is |Vxx − Vyy|/|Vzz|. In the methods other than HSE06, b and Vzz are from the principal values whose axes lie nearest to HSE06's. An atom's spin is the net spin, in electrons, of all the space that is nearer to it than to any other atom, so a vacancy's is shared among its neighbours. The parts by angular momentum are those within its PAW sphere, which misses much of a diffuse orbital and can take in some of a neighbour's. Places are in Å from the defect's middle. They and the axes are in the Cartesian frame of the primitive cell below. A small v is a vacancy.", "notes": ["In the search this charge was never the lowest, at any Fermi level in the gap, so it would be seen only out of equilibrium, as after light or irradiation.", "The quadrupole coupling of Al may be somewhat too small, through its PAW file."], "structure_in_HSE06": {"in_words": "One Si lies 0.98 Å from a 6-fold site of Al, with 3 O at 1.79 Å and 1 Si at 2.15 Å. One Si lies between the sites, with 3 O at 1.63 Å and 1 Si at 2.15 Å. A 6-fold site of Al is empty, 3.63 Å from the Si and 1.48 Å from the Si. Those two atoms are 2.15 Å apart.", "atoms_as_element_x_y_z_spin": ["Si 0.00 0.00 1.93 0.51", "Si 0.00 0.00 -0.22 0.00", "O -1.60 -0.08 -0.52 0.00", "O 0.73 1.43 -0.52 0.00", "O 0.87 -1.35 -0.52 0.00", "O 1.79 -0.11 1.90 0.07", "O -0.99 -1.49 1.90 0.07", "O -0.80 1.60 1.90 0.07", "O -1.05 1.49 -2.61 0.00", "O -0.77 -1.65 -2.61 0.00", "O 1.81 0.16 -2.61 0.00"]}, "spin_on_all_atoms_by_element": {"HSE06": {"Al": 0.06, "O": 0.43, "Si": 0.51}, "DD-PBE0": {"Al": 0.06, "O": 0.42, "Si": 0.52}, "r²SCAN": {"Al": 0.06, "O": 0.42, "Si": 0.52}, "PBEsol": {"Al": 0.07, "O": 0.44, "Si": 0.49}}, "isotopes": {"²⁹Si": {"I": "1/2", "γ/2π_MHz/T": -8.465, "natural_abundance_percent": 4.6832, "tests_on_radicals": {"with s-like spin": {"all_electron_a_in_HSE06_MHz": -416, "VASP's_error_percent": {"HSE06": 1, "r²SCAN": -5, "PBEsol": 2}}, "with pure p spin": {"all_electron_a_in_HSE06_MHz": -145, "VASP's_error_percent": {"HSE06": 3, "r²SCAN": -15, "PBEsol": 8}}, "VASP's_error_in_b_in_HSE06_percent": -1}}, "¹⁷O": {"I": "5/2", "γ/2π_MHz/T": -5.774, "Q_barn": -0.0256, "natural_abundance_percent": 0.038, "tests_on_radicals": {"with s-like spin": {"all_electron_a_in_HSE06_MHz": -275, "VASP's_error_percent": {"HSE06": 3, "r²SCAN": 15, "PBEsol": 6}}, "with pure p spin": {"all_electron_a_in_HSE06_MHz": -58.8, "VASP's_error_percent": {"HSE06": 5, "r²SCAN": 69, "PBEsol": 19}}, "VASP's_error_in_b_in_HSE06_percent": 2}}, "²⁷Al": {"I": "5/2", "γ/2π_MHz/T": 11.103, "Q_barn": 0.1466, "natural_abundance_percent": 100.0, "tests_on_radicals": {"with s-like spin": {"all_electron_a_in_HSE06_MHz": 640, "VASP's_error_percent": {"HSE06": -1, "r²SCAN": -5, "PBEsol": 0}}, "with pure p spin": {"all_electron_a_in_HSE06_MHz": -118, "VASP's_error_percent": {"HSE06": 4, "r²SCAN": 11, "PBEsol": -4}}, "VASP's_error_in_b_in_HSE06_percent": 0}}}, "about_the_shells": "No symmetry was imposed on the runs. The approximate point group has those of the crystal's operations that keep the nearby atoms within 0.07 Å (0.2 Å in a flexible network, if its bonds match), and the main spins and their couplings within 15%, in HSE06 or on a mesh if one was run. Spins and tensors are averaged over it, since the supercell and its k-point often have less symmetry than the defect. Where they split like nuclei by more than that, the group found is too low. A shell is the nuclei of one element that lie about as far from the defect's middle and whose principal values match within about 5% of the largest, by symmetry or by chance. Its values are their mean, and its place, neighbours and axis are those of one of them. Only the defect's own atoms, those with the most spin and the most strongly coupled are given, and none that lies nearly as close to the defect's image in the next cell. The values are for one frozen structure, whose spin can be gathered on fewer atoms than ESR finds. A real centre that hops or tunnels between like distortions shows their average, and one on another of the host's sites may differ.", "approximate_point_group": "C3", "shells": [{"nucleus": "²⁹Si", "count": 1, "role": "the defect's own and the one with the most spin in HSE06", "place_Å": "0.00 0.00 1.93", "neighbours": "3 O at 1.79 Å and 1 Si at 2.15 Å", "spin_on_each_atom": {"HSE06": 0.507, "DD-PBE0": 0.512, "r²SCAN": 0.513, "PBEsol": 0.478}, "spin_in_its_sphere_in_HSE06": {"s": 0.141, "p": 0.156, "d": 0.019}, "isotropic_a_MHz": {"HSE06": -1333, "DD-PBE0": -1354, "r²SCAN": -1320, "PBEsol": -1244}, "axial_b_MHz": {"HSE06": -57.6, "DD-PBE0": -58.3, "r²SCAN": -58.2, "PBEsol": -53.7}, "principal_values_in_HSE06_MHz": [-1448, -1275, -1275], "axis_of_b_in_HSE06": "0.00 0.00 1.00"}, {"nucleus": "²⁹Si", "count": 1, "role": "the defect's own", "place_Å": "0.00 0.00 -0.22", "from_the_nearest_atom_with_the_most_spin_Å": 2.15, "neighbours": "3 O at 1.63 Å and 1 Si at 2.15 Å", "spin_on_each_atom": {"HSE06": 0.005, "DD-PBE0": 0.004, "r²SCAN": 0.004, "PBEsol": 0.007}, "spin_in_its_sphere_in_HSE06": {"s": 0.001, "p": 0.002}, "isotropic_a_MHz": {"HSE06": -7.47, "DD-PBE0": -6.1, "r²SCAN": -5.56, "PBEsol": -13.1}, "axial_b_MHz": {"HSE06": -1.17, "DD-PBE0": -1.08, "r²SCAN": -1.09, "PBEsol": -1.55}, "principal_values_in_HSE06_MHz": [-9.81, -6.29, -6.29], "axis_of_b_in_HSE06": "0.00 0.00 1.00"}, {"nucleus": "¹⁷O", "count": 3, "place_Å": "1.79 -0.11 1.90", "from_the_nearest_atom_with_the_most_spin_Å": 1.79, "neighbours": "1 Si at 1.79 Å and 3 Al at 1.85 to 2.03 Å", "spin_on_each_atom": {"HSE06": 0.07, "DD-PBE0": 0.071, "r²SCAN": 0.069, "PBEsol": 0.069}, "spin_in_its_sphere_in_HSE06": {"s": 0.008, "p": 0.049}, "isotropic_a_MHz": {"HSE06": -68.9, "DD-PBE0": -70.1, "r²SCAN": -71.3, "PBEsol": -66.1}, "core's_part_of_a_in_HSE06_MHz": 7.96, "axial_b_MHz": {"HSE06": -11.3, "DD-PBE0": -11.4, "r²SCAN": -11.1, "PBEsol": -10.4}, "principal_values_in_HSE06_MHz": [-91.5, -58.0, -57.3], "axis_of_b_in_HSE06": "0.89 -0.03 -0.45", "quadrupole_coupling_eQVzz/h_MHz": {"HSE06": 1.91, "DD-PBE0": 1.92, "r²SCAN": 1.88, "PBEsol": 1.81}, "η_in_HSE06": 0.44}, {"nucleus": "¹⁷O", "count": 3, "place_Å": "0.95 1.44 3.99", "from_the_nearest_atom_with_the_most_spin_Å": 2.69, "neighbours": "4 Al at 1.87 to 1.98 Å", "spin_on_each_atom": {"HSE06": 0.063, "DD-PBE0": 0.063, "r²SCAN": 0.064, "PBEsol": 0.065}, "spin_in_its_sphere_in_HSE06": {"s": 0.006, "p": 0.033}, "isotropic_a_MHz": {"HSE06": -54.3, "DD-PBE0": -54.5, "r²SCAN": -58.1, "PBEsol": -55.1}, "core's_part_of_a_in_HSE06_MHz": 5.22, "axial_b_MHz": {"HSE06": -7.67, "DD-PBE0": -7.74, "r²SCAN": -7.95, "PBEsol": -7.48}, "principal_values_in_HSE06_MHz": [-69.6, -46.7, -46.5], "axis_of_b_in_HSE06": "0.43 0.74 0.52", "quadrupole_coupling_eQVzz/h_MHz": {"HSE06": 2.26, "DD-PBE0": 2.28, "r²SCAN": 2.18, "PBEsol": 2.05}, "η_in_HSE06": 0.39}, {"nucleus": "²⁷Al", "count": 3, "place_Å": "-0.01 -2.76 5.32", "from_the_nearest_atom_with_the_most_spin_Å": 4.37, "neighbours": "6 O at 1.84 to 2.01 Å", "spin_on_each_atom": {"HSE06": 0.003, "DD-PBE0": 0.002, "r²SCAN": 0.003, "PBEsol": 0.003}, "spin_in_its_sphere_in_HSE06": {"s": 0.001, "p": 0.001}, "isotropic_a_MHz": {"HSE06": 8.07, "DD-PBE0": 7.3, "r²SCAN": 8.76, "PBEsol": 12.1}, "axial_b_MHz": {"HSE06": 0.66, "DD-PBE0": 0.65, "r²SCAN": 0.67, "PBEsol": 0.69}, "principal_values_in_HSE06_MHz": [9.39, 7.52, 7.3], "axis_of_b_in_HSE06": "-0.39 -0.62 0.68", "quadrupole_coupling_eQVzz/h_MHz": {"HSE06": 3.12, "DD-PBE0": 3.16, "r²SCAN": 2.95, "PBEsol": 2.97}, "η_in_HSE06": 0.25}, {"nucleus": "²⁷Al", "count": 3, "place_Å": "-0.01 2.81 0.48", "from_the_nearest_atom_with_the_most_spin_Å": 3.16, "neighbours": "6 O at 1.84 to 2.03 Å", "spin_on_each_atom": {"HSE06": 0.003, "DD-PBE0": 0.002, "r²SCAN": 0.003, "PBEsol": 0.003}, "spin_in_its_sphere_in_HSE06": {"s": 0.001, "p": 0.001}, "isotropic_a_MHz": {"HSE06": 7.23, "DD-PBE0": 6.49, "r²SCAN": 7.78, "PBEsol": 11.1}, "axial_b_MHz": {"HSE06": 0.74, "DD-PBE0": 0.72, "r²SCAN": 0.74, "PBEsol": 0.79}, "principal_values_in_HSE06_MHz": [8.71, 6.62, 6.36], "axis_of_b_in_HSE06": "-0.37 -0.62 0.69", "quadrupole_coupling_eQVzz/h_MHz": {"HSE06": 2.47, "DD-PBE0": 2.5, "r²SCAN": 2.36, "PBEsol": 2.37}, "η_in_HSE06": 0.71}, {"nucleus": "²⁷Al", "count": 1, "place_Å": "0.00 0.00 4.78", "from_the_nearest_atom_with_the_most_spin_Å": 2.85, "neighbours": "6 O at 1.89 to 1.97 Å", "spin_on_each_atom": {"HSE06": 0.047, "DD-PBE0": 0.047, "r²SCAN": 0.045, "PBEsol": 0.048}, "spin_in_its_sphere_in_HSE06": {"p": 0.004, "d": 0.006}, "isotropic_a_MHz": {"HSE06": -2.95, "DD-PBE0": -4.54, "r²SCAN": -4.78, "PBEsol": 9.41}, "axial_b_MHz": {"HSE06": 3.99, "DD-PBE0": 3.97, "r²SCAN": 3.85, "PBEsol": 4.08}, "principal_values_in_HSE06_MHz": [-6.93, -6.93, 5.03], "axis_of_b_in_HSE06": "0.00 0.00 1.00", "quadrupole_coupling_eQVzz/h_MHz": {"HSE06": 1.14, "DD-PBE0": 1.19, "r²SCAN": 1.04, "PBEsol": 0.93}, "η_in_HSE06": 0.0}, {"nucleus": "¹⁷O", "count": 3, "place_Å": "3.86 -1.39 1.79", "from_the_nearest_atom_with_the_most_spin_Å": 4.11, "neighbours": "4 Al at 1.85 to 1.98 Å", "spin_on_each_atom": {"HSE06": 0.002, "DD-PBE0": 0.002, "r²SCAN": 0.003, "PBEsol": 0.003}, "spin_in_its_sphere_in_HSE06": {"p": 0.001}, "isotropic_a_MHz": {"HSE06": -3.4, "DD-PBE0": -3.18, "r²SCAN": -3.7, "PBEsol": -4.75}, "core's_part_of_a_in_HSE06_MHz": 0.18, "axial_b_MHz": {"HSE06": -0.41, "DD-PBE0": -0.41, "r²SCAN": -0.42, "PBEsol": -0.43}, "principal_values_in_HSE06_MHz": [-4.23, -3.01, -2.97], "axis_of_b_in_HSE06": "0.85 -0.53 0.01", "quadrupole_coupling_eQVzz/h_MHz": {"HSE06": 2.25, "DD-PBE0": 2.25, "r²SCAN": 2.14, "PBEsol": 2.11}, "η_in_HSE06": 0.75}], "agreement_between_methods": {"about": "Each is against HSE06. The overlap is 1 − Σ|s − s′|/Σ(|s| + |s′|) over all atoms, and is 1 where their spins are the same. The counts and the mean are over the shells above that have a principal value of 5 MHz or more in HSE06, and the mean is of the changes' sizes, in the principal value whose axis lies nearest to that of HSE06's largest.", "DD-PBE0": {"overlap_of_the_atoms'_spins": 0.99, "shells_with_the_same_sign_of_a": "7 of 7", "same_strongest_shell": true, "mean_change_in_the_largest_principal_value_percent": 9}, "r²SCAN": {"overlap_of_the_atoms'_spins": 0.99, "shells_with_the_same_sign_of_a": "7 of 7", "same_strongest_shell": true, "mean_change_in_the_largest_principal_value_percent": 10}, "PBEsol": {"overlap_of_the_atoms'_spins": 0.97, "shells_with_the_same_sign_of_a": "6 of 7", "same_strongest_shell": true, "mean_change_in_the_largest_principal_value_percent": 49}}, "host_crystal": {"space_group": "R-3c", "primitive_cell_Å": ["-4.7596 0.0000 0.0000", "2.3798 -4.1219 0.0000", "-2.3798 1.3740 4.3321"], "supercell_matrix": [[-2, -3, -1], [0, 2, -1], [3, 0, -1]], "nearest_image_Å": 12.7}, "run_times": ["a rough start in PBEsol or PBEsol+U, an HSE06 relaxation, and the couplings in HSE06 and then in the three other methods, in VASP (190 atoms): 2,557 s on 16 vCPUs (Intel Xeon)."]}